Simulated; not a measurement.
{"formula": "AlN", "crystal": "AlN", "space_group": "P6_3mc", "property": "how much a point defect lowers the lattice thermal conductivity", "of": {"defect": "Li on Al's site", "site": "2b (0.3333, 0.6667, 0.0017)", "charge": -2, "unpaired_electrons": 0, "guest's_distance_from_that_site_in_r²SCAN_Å": 0.01, "masses_amu": {"Li": 6.9, "Al": 27.0}, "1e20_per_cm3_as_percent_of_the_atoms": 0.1}, "series": ["Defects on Al's site in AlN, at a charge of −2, as scatterers of heat", "Li on Al's site in AlN, at each charge, as a scatterer of heat", "Li on Al's site in different crystals, at a charge of −2, as a scatterer of heat"], "method": {"programs": "VASP 6.6.1 for the forces, phono3py 4.13 for three-phonon scattering and the Boltzmann equation, FourPhonon 1.3 for four-phonon scattering, and our own scripts for the sum over the three lowest branches, isotope scattering (by Tamura's formula), relaxations, force constants and T-matrix", "steps": ["The defect's spin and starting structure were taken from a separate search of ours in VASP, among several structures.", "It was relaxed in r²SCAN in supercells of 72 and 192 sites, and from r²SCAN's structure in HSE06 and in PBEsol in 72, each at that method's own lattice constants, in a uniform background charge. Since one k-point can distort a defect in the small supercell, r²SCAN relaxed it there with 3 symmetric ones, and the force that one alone then leaves was taken out of the other two methods' relaxations. Its distances and stretching constants are given for the large supercell in r²SCAN, and for the small one in the other two.", "In each of those, force constants were calculated for the guest and its first neighbours, and for any far-moved or spin-bearing atoms and their neighbours, by moves of ±0.02 Å, with symmetry used for equivalent atoms. In r²SCAN's small supercell that was done for the nearest 18 atoms, out to about the second neighbours, and every method takes the outer ones' part from there. HSE06 and PBEsol take the change from the small supercell to the large one from r²SCAN. Further out, to about 9 Å, the change in the force constants comes from the defect's strain and the pure crystal's third-order constants.", "Each phonon's rate of scattering is the T-matrix's, which holds to all orders for one defect in an endless crystal (after Mingo and others, 2010). It's averaged over the defect's orientations, multiplied by the concentration, and added to the phonon's other rates. A rate that is given for a frequency is a weighted mean over the phonons within about 12% of it, each scaled to it as the fourth power (or within about 20% and as the square, for the pure crystal's). So near a sharp resonance it can be far from the rate at that very frequency. Mass and bonds interfere, so their separate parts don't add up to the whole. A resonance here is a frequency at which one scattering channel's phase shift rises through an odd multiple of π/2, where that channel scatters as strongly as it can. It may be sharp or very broad, and is counted only if the shift goes on by at least 0.1π before it falls back. The shifts are found with the crystal's spectrum smoothed over about 0.2% of its highest frequency, so a resonance that needs a sharper feature of that spectrum, such as a flat band's edge, isn't counted. In 200 tests on coarser grids of frequencies and wavevectors, 96% gave the same result within 3%. In the others the lowest resonance moved by up to 60%, or was found on only one grid.", "The pure crystal was relaxed in each method, at 0 K and with no thermal expansion. HSE06's was relaxed in r²SCAN with the hybrid's change in the forces and stress added, as found in a supercell of 72 atoms.", "Its harmonic force constants come from moving each atom by ±0.02 Å, in r²SCAN in a supercell of 192 atoms. HSE06's and PBEsol's are those, plus the method's own difference from r²SCAN in 72 atoms. Each supercell has one k-point, away from Γ, and a cutoff of 420 eV. The dipoles' long-range part has VASP's Born charges in PBEsol, and the electronic permittivity in r²SCAN from our DFT code. It's multiplied by 1.01 in HSE06 and 0.92 in PBEsol, as fitted to their distant force constants.", "Its third- and fourth-order constants were fitted to the forces in small, randomly shaken supercells, in r²SCAN and in PBEsol. HSE06 has no fit of its own. It takes r²SCAN's, with the third order multiplied by 0.99, the ratio of the two methods' cubic forces in one shaken supercell.", "The conductivity is the lattice's alone, with three-phonon, four-phonon and natural isotope scattering, and is a mean over directions unless one is named. Relaxation times were summed over a mesh of 10,625 wavevectors, except in the three lowest branches, which our own script summed over 6,000 distinct ones that crowd towards Γ. There the three- and four-phonon rates are interpolated, with the three-phonon ones near Γ calculated on meshes two and four times as fine. For longer waves than were calculated, both are taken to fall as the square of the frequency. What the full solution of the Boltzmann equation adds to the relaxation times' result was taken from a mesh of 2,025 wavevectors, and the tunnelling between branches was added."], "known_error": "This method missed our pass mark against measurements at 300 K. For 11 impurities that give few free carriers, r²SCAN's added thermal resistivity is typically off by a factor of 1.6, either way, where the mark was 1.5. The worst three are off by 2.5 to 3, and the conductivity itself typically by 22%. Of 21 pairs of their samples that differ clearly, 15 are in the right order. A twelfth impurity gave no result. It's much worse for dopants that give free carriers. For five in Si, 3C-SiC and GaN, the measured added resistivity is typically four times r²SCAN's, and can be far more, probably because the carriers' own scattering is left out. So these values aren't those of a crystal with that many free carriers. The change in the force constants is cut off beyond the nearest atoms, in every method alike. Against r²SCAN's own forces for a frozen sound wave, on ten dopants, that put the bonds' part of the scattering off by about 10% in the middle of the acoustic band, and by a typical factor of 1.5 (2.7 at worst) at the lowest frequencies tested, either way. Against published calculations of 12 defects, r²SCAN's added resistivity is within 40% for nine. For three shallow dopants it's about two to four times smaller than theirs, which we haven't explained."}, "results": {"r²SCAN": {"mean_conductivity_at_300_K_without_free_carriers_W_per_m_K": {"pure": 339, "1e17 per cm³": 339, "1e18 per cm³": 337, "1e19 per cm³": 317, "1e20 per cm³": 218, "1e21 per cm³": 82.4}, "defects_per_cm3_that_lower_it_by": {"a tenth": 1.6e+19, "half": 2.1e+20}, "with_1e20_defects_per_cm3": {"fall_at_300_K_percent": 36, "added_thermal_resistivity_at_300_K_m_K_per_kW": 1.6, "conductivity_at_300_K_with_part_of_the_scattering_W_per_m_K": {"the change of mass alone": 280, "the change of the bonds alone": 187}, "other_conductivities_W_per_m_K": {"across c, at 300 K": {"pure": 347, "with_defects": 224}, "along c, at 300 K": {"pure": 324, "with_defects": 205}, "at 200 K": {"pure": 724, "with_defects": 349}, "at 400 K": {"pure": 219, "with_defects": 159}, "at 600 K": {"pure": 129, "with_defects": 104}, "with boundaries that limit free paths to 20 nm, at 300 K": {"pure": 36.8, "with_defects": 30.8}, "with boundaries that limit free paths to 100 nm, at 300 K": {"pure": 103, "with_defects": 71.6}, "with boundaries that limit free paths to 1000 nm, at 300 K": {"pure": 227, "with_defects": 139}}, "below_which_half_of_the_heat_is_carried_by_relaxation_times_at_300_K": {"frequency_THz": {"pure": 5.4}, "free_path_nm": {"pure": 280}}, "mean_scattering_rates_of_phonons_at_300_K_per_ns": {"2 THz": {"by_the_defects": 0.3, "by_their_mass_alone": 0.059, "by_their_bonds_alone": 0.25, "in_the_pure_crystal": 3.2}, "3 THz": {"by_the_defects": 1.5, "by_their_mass_alone": 0.28, "by_their_bonds_alone": 1.4, "in_the_pure_crystal": 7.0}, "4 THz": {"by_the_defects": 4.7, "by_their_mass_alone": 0.86, "by_their_bonds_alone": 5.0, "in_the_pure_crystal": 13}, "6 THz": {"by_the_defects": 24, "by_their_mass_alone": 4.1, "by_their_bonds_alone": 100, "in_the_pure_crystal": 32}, "8 THz": {"by_the_defects": 83, "by_their_mass_alone": 21, "by_their_bonds_alone": 130, "in_the_pure_crystal": 63}, "12 THz": {"by_the_defects": 70, "by_their_mass_alone": 81, "by_their_bonds_alone": 150, "in_the_pure_crystal": 150}}}, "lowest_resonance": "none up to 13 THz, below which over 90% of the pure crystal's heat is carried", "the_guest's_neighbours": [{"to": "3 N", "distance_Å": 2.02, "stretching_constant_eV_per_Å2": 2.0}, {"to": "1 N", "distance_Å": 2.06, "stretching_constant_eV_per_Å2": 1.3}], "Al's_neighbours_in_the_pure_crystal": [{"to": "3 N", "distance_Å": 1.89, "stretching_constant_eV_per_Å2": 9.0}, {"to": "1 N", "distance_Å": 1.9, "stretching_constant_eV_per_Å2": 8.2}], "principal_stiffnesses_against_moving_that_atom_alone_eV_per_Å2": {"Li": [5.5, 6.5, 6.5], "Al in the pure crystal": [20.8, 23.0, 23.0]}}, "HSE06": {"mean_conductivity_at_300_K_without_free_carriers_W_per_m_K": {"pure": 334, "1e17 per cm³": 334, "1e18 per cm³": 332, "1e19 per cm³": 313, "1e20 per cm³": 215, "1e21 per cm³": 80.9}, "defects_per_cm3_that_lower_it_by": {"a tenth": 1.6e+19, "half": 2.1e+20}, "with_1e20_defects_per_cm3": {"fall_at_300_K_percent": 36, "added_thermal_resistivity_at_300_K_m_K_per_kW": 1.7, "conductivity_at_300_K_with_part_of_the_scattering_W_per_m_K": {"the change of mass alone": 277, "the change of the bonds alone": 184}, "other_conductivities_W_per_m_K": {"across c, at 300 K": {"pure": 342, "with_defects": 220}, "along c, at 300 K": {"pure": 320, "with_defects": 203}, "at 200 K": {"pure": 712, "with_defects": 342}, "at 400 K": {"pure": 216, "with_defects": 157}, "at 600 K": {"pure": 127, "with_defects": 103}, "with boundaries that limit free paths to 20 nm, at 300 K": {"pure": 36.8, "with_defects": 30.7}, "with boundaries that limit free paths to 100 nm, at 300 K": {"pure": 102, "with_defects": 71.1}, "with boundaries that limit free paths to 1000 nm, at 300 K": {"pure": 224, "with_defects": 137}}, "below_which_half_of_the_heat_is_carried_by_relaxation_times_at_300_K": {"frequency_THz": {"pure": 5.3}, "free_path_nm": {"pure": 280}}, "mean_scattering_rates_of_phonons_at_300_K_per_ns": {"2 THz": {"by_the_defects": 0.32, "by_their_mass_alone": 0.06, "by_their_bonds_alone": 0.27, "in_the_pure_crystal": 3.3}, "3 THz": {"by_the_defects": 1.6, "by_their_mass_alone": 0.29, "by_their_bonds_alone": 1.5, "in_the_pure_crystal": 7.1}, "4 THz": {"by_the_defects": 5.0, "by_their_mass_alone": 0.88, "by_their_bonds_alone": 5.3, "in_the_pure_crystal": 14}, "6 THz": {"by_the_defects": 25, "by_their_mass_alone": 4.2, "by_their_bonds_alone": 110, "in_the_pure_crystal": 32}, "8 THz": {"by_the_defects": 83, "by_their_mass_alone": 22, "by_their_bonds_alone": 130, "in_the_pure_crystal": 65}, "12 THz": {"by_the_defects": 70, "by_their_mass_alone": 82, "by_their_bonds_alone": 150, "in_the_pure_crystal": 150}}}, "lowest_resonance": "none up to 13 THz, below which over 90% of the pure crystal's heat is carried", "the_guest's_neighbours": [{"to": "3 N", "distance_Å": 2.01, "stretching_constant_eV_per_Å2": 2.0}, {"to": "1 N", "distance_Å": 2.05, "stretching_constant_eV_per_Å2": 1.2}], "Al's_neighbours_in_the_pure_crystal": [{"to": "3 N", "distance_Å": 1.89, "stretching_constant_eV_per_Å2": 8.8}, {"to": "1 N", "distance_Å": 1.9, "stretching_constant_eV_per_Å2": 7.9}], "principal_stiffnesses_against_moving_that_atom_alone_eV_per_Å2": {"Li": [5.3, 6.3, 6.3], "Al in the pure crystal": [20.6, 22.8, 22.8]}}, "PBEsol": {"mean_conductivity_at_300_K_without_free_carriers_W_per_m_K": {"pure": 308, "1e17 per cm³": 308, "1e18 per cm³": 306, "1e19 per cm³": 288, "1e20 per cm³": 196, "1e21 per cm³": 72.6}, "defects_per_cm3_that_lower_it_by": {"a tenth": 1.6e+19, "half": 2e+20}, "with_1e20_defects_per_cm3": {"fall_at_300_K_percent": 36, "added_thermal_resistivity_at_300_K_m_K_per_kW": 1.9, "conductivity_at_300_K_with_part_of_the_scattering_W_per_m_K": {"the change of mass alone": 255, "the change of the bonds alone": 168}, "other_conductivities_W_per_m_K": {"across c, at 300 K": {"pure": 314, "with_defects": 201}, "along c, at 300 K": {"pure": 297, "with_defects": 186}, "at 200 K": {"pure": 644, "with_defects": 305}, "at 400 K": {"pure": 201, "with_defects": 145}, "at 600 K": {"pure": 118, "with_defects": 95.7}, "with boundaries that limit free paths to 20 nm, at 300 K": {"pure": 35.5, "with_defects": 29.7}, "with boundaries that limit free paths to 100 nm, at 300 K": {"pure": 97.6, "with_defects": 68.0}, "with boundaries that limit free paths to 1000 nm, at 300 K": {"pure": 211, "with_defects": 129}}, "below_which_half_of_the_heat_is_carried_by_relaxation_times_at_300_K": {"frequency_THz": {"pure": 5.2}, "free_path_nm": {"pure": 260}}, "mean_scattering_rates_of_phonons_at_300_K_per_ns": {"2 THz": {"by_the_defects": 0.39, "by_their_mass_alone": 0.069, "by_their_bonds_alone": 0.33, "in_the_pure_crystal": 3.7}, "3 THz": {"by_the_defects": 2.0, "by_their_mass_alone": 0.33, "by_their_bonds_alone": 1.8, "in_the_pure_crystal": 7.8}, "4 THz": {"by_the_defects": 6.0, "by_their_mass_alone": 1.0, "by_their_bonds_alone": 6.7, "in_the_pure_crystal": 15}, "6 THz": {"by_the_defects": 35, "by_their_mass_alone": 5.0, "by_their_bonds_alone": 130, "in_the_pure_crystal": 36}, "8 THz": {"by_the_defects": 72, "by_their_mass_alone": 26, "by_their_bonds_alone": 130, "in_the_pure_crystal": 70}, "12 THz": {"by_the_defects": 68, "by_their_mass_alone": 92, "by_their_bonds_alone": 160, "in_the_pure_crystal": 180}}}, "lowest_resonance": "none up to 12 THz, below which over 90% of the pure crystal's heat is carried", "the_guest's_neighbours": [{"to": "3 N", "distance_Å": 2.0, "stretching_constant_eV_per_Å2": 2.1}, {"to": "1 N", "distance_Å": 2.05, "stretching_constant_eV_per_Å2": 1.4}], "Al's_neighbours_in_the_pure_crystal": [{"to": "3 N", "distance_Å": 1.89, "stretching_constant_eV_per_Å2": 8.8}, {"to": "1 N", "distance_Å": 1.9, "stretching_constant_eV_per_Å2": 7.9}], "principal_stiffnesses_against_moving_that_atom_alone_eV_per_Å2": {"Li": [5.3, 6.2, 6.2], "Al in the pure crystal": [19.6, 21.8, 21.8]}}}, "agreement": "At 300 K, 1e20 of these defects per cm³ lower the mean conductivity by 36% in r²SCAN, 36% in HSE06 and 36% in PBEsol. So the methods agree closely on the added resistivity, whose largest value is 1.13 times the smallest. Beside that of the Al that it replaces, the guest's mean stiffness is 72% lower in r²SCAN, 73% lower in HSE06 and 72% lower in PBEsol. In every method the change of the bonds alone scatters more than that of mass. None of them has a resonance in the range that was searched.", "structure": {"host": {"cell_in_Å": {"r²SCAN": {"a": 3.105, "c": 4.976}, "HSE06": {"a": 3.104, "c": 4.975}, "PBEsol": {"a": 3.113, "c": 4.982}}, "sites_in_r²SCAN": [["Al", "2b", 0.3333, 0.6667, 0.0017], ["N", "2b", 0.3333, 0.6667, 0.3833]], "starting_structure": "a measured one from the Crystallography Open Database"}, "the_guest's_place_in_r²SCAN_as_fractions_of_the_cell": [0.333, 0.666, 0.004], "nearby_atoms_in_r²SCAN_in_Å_from_the_guest_with_x_along_a_and_y_in_the_plane_of_a_and_b": [["Li", 0.0, 0.0, 0.0], ["N", 1.66, -0.96, -0.63], ["N", 0.0, 1.92, -0.63], ["N", -1.66, -0.96, -0.63], ["N", 0.0, 0.0, 2.06], ["Al", 1.53, -0.88, 2.46], ["Al", 1.55, -0.89, -2.45], ["Al", 0.0, 1.77, 2.46], ["Al", 0.0, 1.79, -2.45], ["Al", -1.53, -0.89, 2.46], ["Al", -1.55, -0.89, -2.45], ["Al", -1.53, 2.68, -0.01], ["Al", 1.55, -2.66, -0.01], ["Al", 3.08, -0.01, -0.01], ["Al", 1.53, 2.68, -0.01], ["Al", -3.08, -0.01, -0.01], ["Al", -1.55, -2.66, -0.01], ["N", 0.0, 0.0, -3.1]]}, "notes": {"on all the methods": ["These values are for this defect alone, spread at random, with no clusters or precipitates. The higher concentrations may be far more than the crystal can dissolve.", "A charged defect comes with free carriers or with other defects that balance its charge, and their own scattering is left out, as is any heat that carriers conduct. For a shallow dopant, the free carriers can scatter more than the dopant does.", "The charge's pull on the ions is included only within the supercell. In 16 tests in r²SCAN, carrying it on to 11 Å by Coulomb's law typically raised the added resistivity by about 10% (from −4 to +21%), so it's probably a little low here, unless other charges screen that pull. The rates at the lowest frequencies typically rose by half, and at most nearly threefold, while some others fell. In 56 more tests it moved the lowest resonance by over 10% in about a tenth, and at most by a factor of two.", "Spin–orbit coupling is left out.", "In r²SCAN, the added resistivity at 1e20 per cm³ changes by 1.6% without the finest mesh of wavevectors, by relaxation times, and by 1.8% if the second neighbours' own force constants come from the strain alone.", "The pure crystal's own force constants and scattering rates were calculated once beforehand, in 203 core-hours, which the runs below leave out.", "VASP prints its BRMIX warning once in a charged cell's first, rough run, since that starts from neutral atoms' density. That one is harmless."]}, "run_times": ["r²SCAN relaxation in VASP, 2 runs (72 to 192 atoms): 706 to 859 s each on 32 vCPUs (AMD EPYC, Intel Xeon).", "r²SCAN relaxation in VASP (72 atoms): 54 s on 16 vCPUs (AMD EPYC).", "r²SCAN force constants in VASP (72 atoms): 1,348 s on 16 vCPUs (AMD EPYC).", "the change in the force constants, and the supercell's stability, 4 runs: 2 s each on 4 vCPUs (AMD EPYC).", "r²SCAN force constants in VASP, 2 runs (192 atoms): 911 to 2,545 s each on 32 vCPUs (AMD EPYC).", "the T-matrix, and the Boltzmann equation in phono3py, 3 runs: 198 to 253 s each on 16 vCPUs (AMD EPYC, Intel Xeon).", "the scattering's phase shifts, for any resonances, 3 runs: 73 to 75 s each on 16 vCPUs (AMD EPYC).", "HSE06 relaxation in VASP (72 atoms): 336 s on 16 vCPUs (Intel Xeon).", "HSE06 force constants in VASP (72 atoms): 1,604 s on 16 vCPUs (AMD EPYC).", "PBEsol relaxation in VASP (72 atoms): 168 s on 16 vCPUs (AMD EPYC).", "PBEsol force constants in VASP (72 atoms): 326 s on 16 vCPUs (AMD EPYC)."]}